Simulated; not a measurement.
{"formula": "BiSI", "space_group": "Pnma", "property": "relaxed structure and ground state", "method": {"name": "vdW-DF-cx", "program": "VASP 6.6.1", "in_general": "The crystal is relaxed with density functional theory in VASP, a plane-wave PAW code, using vdW-DF-cx, a nonlocal van der Waals functional, with spin. DFT starts from a learned potential's guess (PET-MAD or PET-OMat) where that lies near the starting structure, and from the starting structure too where the guess goes far. A few collinear magnetic orders are tried wherever a moment survives, and the relaxation keeps the starting symmetry unless such an order lowers it. All this is at 0 K, for perfectly ordered crystals, without zero-point energy, spin–orbit coupling or a Hubbard U. VASP gives the energies, forces and stresses, and our own optimiser moves the atoms and the cell, with the stress corrected for the finite cutoff.", "caveats": ["Spin–orbit coupling, which is left out, may narrow or close this gap. In our tests on 266 insulators with bismuth, pooled over methods from PBE and r²SCAN to hybrids and G₀W₀, it took 0.45 eV off the gap in the median, and up to 1.7."]}, "values": {"volume_Å3_per_atom": 29.76, "density_g_per_cm3": 6.84, "formation_energy_eV_per_atom": -0.451, "band_gap_eV": 1.64, "least_direct_gap_eV": 1.66, "magnetic_order": "none"}, "structure": {"cell": {"a": 8.432, "b": 4.145, "c": 10.219}, "sites": [["Bi", "4c", 0.1386, 0.25, 0.1223], ["S", "4c", 0.3387, 0.25, 0.4471], ["I", "4c", 0.509, 0.25, 0.8307]], "relaxed_in": "vdW-DF-cx", "starting_structure": "a measured one from the Crystallography Open Database", "before_relaxation": {"space_group": "Pnma", "cell": {"a": 8.46, "b": 4.14, "c": 10.15}, "sites": [["Bi", "4c", 0.13, 0.25, 0.127], ["S", "4c", 0.325, 0.25, 0.46], ["I", "4c", 0.48, 0.25, 0.82]]}}, "measured": ["Measured at an unlisted temperature: a = 8.460 Å, b = 4.140 Å and c = 10.150 Å (Dönges, Zeitschrift für anorganische und allgemeine Chemie 263, 112, 1950; COD 1535800). The relaxed volume is 0.5% larger. In the measured cell, the relaxed fractional coordinates put every atom within 0.27 Å of its measured place."], "notes_on_the_results": {"notes": ["Relaxed BiSI: space group Pnma, 12 atoms in the primitive cell, 29.76 Å³ per atom, 6.84 g/cm³", "Neighbours: Bi has 3 S (1 at 2.63 and 2 at 2.74 Å) and 4 I (2 at 3.22 and 2 at 3.65 Å) [1 more S at 3.72 Å]. S has 3 Bi (1 at 2.63 and 2 at 2.74 Å). I has 4 Bi (2 at 3.22 and 2 at 3.65 Å, the nearest two 80° apart). The shortest Bi–Bi distance is 4.00 Å.", "The strongest bonds, judged by their lengths, form chains, and the shortest contact between those is S–I at 3.59 Å.", "DFT ends in this structure both from the starting structure and from a learned potential's guess.", "Formation energy: −0.451 eV per atom, from rhombohedral Bi (space group R-3m), orthorhombic S₈ (space group Fddd) and solid I₂ (space group Cmce).", "Magnetism: no moments survive from a start with parallel spins.", "Band gap (vdW-DF-cx): 1.64 eV, indirect, from a point near k = (0, 0, 0.44) to a point near k = (0.25, 0, 0.43). At their nearest, the two edges' k-points lie 0.18 Å⁻¹ apart. The least direct gap is 1.66 eV, at a point near k = (0.21, 0, 0.42). Spin–orbit coupling, which is left out, may narrow or close this gap. In our tests on 266 insulators with bismuth, pooled over methods from PBE and r²SCAN to hybrids and G₀W₀, it took 0.45 eV off the gap in the median, and up to 1.7. Here k is in the reciprocal axes of the conventional cell."]}, "run_times": {"this_calculation": ["VASP, vdW-DF-cx single point, 2 runs (12 atoms, 16 k-points, spin-polarised, light settings): 46 to 73 s each on 16 vCPUs (Intel Xeon).", "The learned potential PET-OMat, finite-difference Hessian to precondition DFT's relaxation, 3 runs (12 atoms): 7 to 8 s each on 4 vCPUs (Intel Xeon), summing to 23 s.", "VASP, vdW-DF-cx relaxation, 3 runs (12 atoms): from 3.8 min (60 k-points, 3 steps) to 5.6 min (16 k-points, 7 steps) on 16 vCPUs, summing to 14 min.", "VASP, vdW-DF-cx single point with band energies (12 atoms, 36 k-points, bands at 163 k-points): 4.6 min on 16 vCPUs (Intel Xeon).", "Together these used 5.6 vCPU-hours."]}}